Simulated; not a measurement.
{"formula": "CaAs2O6", "space_group": "P-31m", "property": "point defect", "of": {"defect": "interstitial H"}, "method": {"name": "HSE06 supercell at one k-point, with the atoms held where r²SCAN left them after a search in PBEsol, and corrected for its size", "program": "VASP 6.6.1, with our DFT code for the band gap and the permittivities, and pydefect 0.10.1 for the correction", "known_error": "This sort of defect wasn't checked systematically, but donors' levels deeper than 0.1 eV were 0.3 eV from measured ones on average, and anion vacancies' 0.5 eV."}, "notes": ["Charges from +1 to −1 were calculated, in a supercell of 72 atoms whose images lie 9.7 Å apart. There, at one mean-value k-point, away from Γ, VASP relaxed ten defect structures with PBEsol, and then, with r²SCAN, the best at each charge that the defect held. A relaxation stops, often at its first step in the second functional, once it is predicted to gain under 4 meV more in the first or 8 meV in the second, and that gain is counted. One that runs out of steps may have up to 50 meV left. The size correction (after Kumagai and Oba) uses a static permittivity of 7.0 to 11.1 by axis.", "Only its likeliest places were calculated, so a lower one may have been missed. Only the nearest neighbours are listed, so longer bonds may be left out.", "The remaining notes are on the crystal's structure and ground state.", "The gap in r²SCAN is typically 20 to 30% too narrow, by our tests."], "caution": "Some of these results are doubtful; see the notes after them.", "structure": {"cell": {"a": 4.841, "c": 5.098}, "sites": [["Ca", "1a", 0, 0, 0], ["As", "2d", "1/3", "2/3", 0.5], ["O", "6k", 0.3769, 0, 0.2981]], "relaxed_in": "r²SCAN", "starting_structure": "a calculated one from the Materials Project"}, "values": {"host_band_gap_eV": 5.71, "stable_charges": [1, -1], "transition_levels": [{"charges": "+1/-1", "above_valence_band_eV": 4.8, "below_conduction_band_eV": 0.91}]}, "ground_state": {"method": "r²SCAN", "program": "our DFT code", "energy_above_hull_meV_per_atom": 0, "magnetic_order": "none"}, "notes_on_the_results": {"notes": ["VASP then ran HSE06 on three of the defect's structures and on the perfect cell, with the atoms held. Those are the states that were stable in r²SCAN or might become so, and the hybrid hasn't tested any other charge. The valence-band top is the perfect cell's highest level, moved by r²SCAN's step from its k-point to the true top, and the gap of 5.7 eV is HSE06's by our DFT code.", "As the Fermi level rises through the gap, the defect's charge goes from +1 to −1. (+1/−1) lies 4.80 eV above the valence-band top and 0.91 eV below the conduction-band bottom. It takes more than one electron at once (negative U), and there the charge 0 lies 0.16 eV higher.", "Counting from the valence-band top, the study from r²SCAN's energies, in the same gap, has (+1/−1) at 4.74 eV.", "At a charge of +1, it has 1 O at 1.00 Å. At a charge of −1, it has 1 O at 0.99 Å.", "HSE06 often makes so wide a gap too narrow, by a few tenths of an eV or, in the widest, by over 2 eV, so levels may lie further from one edge or both than is given, and one just inside the true gap may be missed."]}, "run_times": {"this_property": ["Our DFT code, r²SCAN single point (9 atoms, 5×5×5 k-mesh): 6 s on 4 vCPUs (AMD EPYC).", "Our DFT code, HSE06 single point with band energies (9 atoms, 4×4×4 k-mesh, bands at 4 k-points): 21 s on 16 vCPUs (AMD EPYC).", "Our DFT code, r²SCAN single point with band energies (9 atoms, 6×6×6 k-mesh, bands at 4 k-points): 7 s on 4 vCPUs (AMD EPYC).", "Our DFT code, r²SCAN DFPT Γ-point phonons, permittivity and Born charges with their ground state (9 atoms, 5×5×5 k-mesh, further k-points of its own for the field's response): 11 s on 16 vCPUs (AMD EPYC).", "pydefect, finite-size charge corrections, 12 runs: 2 to 3 s each on 4 vCPUs, summing to 26 s.", "Its runs, timed or not, include those on the perfect crystal, and the semilocal search for the defect's structures."]}}